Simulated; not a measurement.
{"formula": "MgTiRhIn", "space_group": "F-43m", "property": "effective masses", "method": {"name": "r²SCAN without spin–orbit coupling or phonons, as the bare bands' conductivity masses, averaged over each edge's carriers at 300 K", "program": "The DFT code and BoltzTraP2 26.3.1", "known_error": "We have no test on the edges of a gap that may lie between d levels, whose masses depend strongly on the functional."}, "notes": ["The distance to the next band is the least at one k-point, among the states within 0.1 eV of the edge.", "Spin–orbit coupling on its heavy atoms can change the masses markedly.", "Spin–orbit coupling splits a degenerate valence top, and in our tests on nine cubic crystals made the holes' density-of-states mass 1.8 times lighter.", "The remaining notes are on the crystal's structure and ground state.", "In an intermetallic compound, boride, carbide or silicide of a transition metal, the gap in r²SCAN can be too wide as well as too narrow."], "structure": {"cell": {"a": 6.428}, "sites": [["Mg", "4a", 0, 0, 0], ["Ti", "4c", 0.25, 0.25, 0.25], ["Rh", "4b", 0.5, 0.5, 0.5], ["In", "4d", 0.75, 0.75, 0.75]], "relaxed_in": "r²SCAN", "starting_structure": "a calculated one from the Open Quantum Materials Database"}, "values": {"electron_mass_mₑ": 1.3, "electron_density_of_states_mass_mₑ": 2.7, "effective_density_of_conduction_states_at_300_K_per_cm3": 1.1e+20, "conduction_bottom_at": "X", "distance_to_the_next_conduction_band_eV": 0.52, "hole_mass_mₑ": 1.2, "hole_density_of_states_mass_mₑ": 6.7, "effective_density_of_valence_states_at_300_K_per_cm3": 4.4e+20, "valence_top_at": "L", "distance_to_the_next_valence_band_eV": 0.0}, "ground_state": {"method": "r²SCAN", "program": "dft", "energy_above_hull_meV_per_atom": 74, "magnetic_order": "none"}, "notes_on_the_results": {"notes": ["Two bands meet at the valence top, to within 5 meV."]}, "run_times": {"this_property": ["r²SCAN single point with band energies, 7 runs (4 atoms, 7×7×7 k-mesh): from 3 s (bands at 1 k-point) to 11 s (bands at 186 k-points) on 4 vCPUs, summing to 48 s.", "BoltzTraP2, band interpolation and Boltzmann transport (4 atoms, 4 bands, 607 irreducible k-points): 33 s on 4 vCPUs (Intel Xeon).", "Together these used 5.4 vCPU-minutes."]}}